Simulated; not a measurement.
{"formula": "DyVO4", "space_group": "I4_1/a", "property": "refractive index and optical absorption", "method": {"name": "r²SCAN by independent particles, moved to HSE06's gap, without excitons, local fields, phonons or spin–orbit coupling", "program": "our DFT code"}, "notes": ["The 4f electrons of Dy are held in the core, so every transition from or to them is missing, and the real crystal can absorb light below these onsets.", "The onsets share the error of HSE06's gap. In our tests on 35 oxides of early transition metals to which it gave over 4 eV, HSE06's gap was always wider than the measured one, mostly an edge of absorption, by 1.0 eV on average.", "The remaining notes are on the crystal's structure and ground state.", "Dy is calculated as trivalent, with its 4f electrons held in the core, so their moment and levels are left out. Its PAW file is pslibrary's, regenerated with an added f projector that was set by agreement with VASP.", "The gap in r²SCAN is usually too narrow, but the 4f levels that are left out, above all Pr's and Tb's, can really lie inside a wide gap, and make the real one narrower still."], "values": {"refractive_index_at_long_wavelengths": 2.17, "electronic_permittivity": 4.7, "refractive_index_at_589_nm": 2.23, "refractive_index_at_589_nm_by_polarisation": {"across c": 2.27, "along c": 2.15}, "birefringence_at_long_wavelengths": 0.116, "birefringence_at_589_nm": 0.129, "abbe_number": 25, "onset_of_direct_absorption_at_1_per_μm_eV": 4.5, "onset_above_band_gap_eV": 0.14, "onset_of_direct_absorption_at_10_per_μm_eV": 4.78, "direct_absorption_at_589_nm_per_μm": 0, "efficiency_of_an_ideal_solar_cell_0.5_μm_thick_by_direct_absorption_percent": 0.0}, "structure": {"origin_choice": 2, "cell": {"a": 5.02, "c": 11.179}, "sites": [["Dy", "4a", 0, 0.25, 0.125], ["V", "4b", 0, 0.25, 0.625], ["O", "16f", 0.145, 0.0039, 0.2945]], "relaxed_in": "r²SCAN", "starting_structure": "a calculated one from the Open Quantum Materials Database"}, "ground_state": {"method": "r²SCAN", "program": "our DFT code", "energy_above_hull_meV_per_atom": 22, "magnetic_order_without_4f_moments": "none"}, "notes_on_the_results": {"notes": ["Every transition is moved up by 1.22 eV, which makes the least direct gap 4.36 eV, as in HSE06. That is also its band gap.", "The transition across r²SCAN's least direct gap, at Γ, is forbidden or nearly so: its Kane energy 2|p|²/m is under 0.01 eV. The first transition at that point whose mean Kane energy is 1 eV or more lies 0.57 eV higher.", "Some polarisation reaches 1 per μm at 4.47 eV, and at 4.63 eV all of them do, a spread of 0.16 eV. By axis, it is first reached at 4.47 eV across c and 4.63 eV along c.", "Up to 11 eV, the mean ε₂, smoothed by 0.1 eV, has peaks of 5.9 at 5.4 eV, 4.8 at 6.6 eV and 7.4 at 8.3 eV.", "The remaining notes are on the crystal's structure and ground state.", "The crystal lies 22 meV per atom above another structure of this formula, a measured one (COD 1526060) in space group I4_1/amd."], "on_the_method": {"known_error": "We have no test with 4f electrons held in the core, and in our tests on 54 other crystals with direct gaps over 1.2 eV, it missed the refractive index measured below the gap by 3% on average."}}, "run_times": {"this_property": ["Our DFT code, HSE06 single point with band energies (12 atoms, 32 k-points, bands at 4 k-points): 33 s on 16 vCPUs (Intel Xeon).", "Our DFT code, r²SCAN single point with independent-particle optics, 2 runs (12 atoms, 128 k-points): 11 s (1 k-point for the optics, 39 empty bands) and 2.4 min (53 empty bands, k·p interpolation between the k-points) on 4 vCPUs (AMD EPYC).", "Together these used 19 vCPU-minutes."]}}